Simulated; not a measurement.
{"material": "amorphous SiO₂/largely crystalline HfO₂ with an oxide layer of Tm, at 10.9×10¹⁴ cations/cm²", "family": "thinner and thicker dipole layers between amorphous silica and largely crystalline hafnia", "design": {"dopant": "Tm", "codopant": null, "share": 50, "cations": 12}, "added_cations_1e14_per_cm2": {"Tm": 10.88}, "method": "Learned potentials made this structure. NEP89 quenched the two films, and PET-MAD relaxed them, and then, with every mass set to 25 u, melted the middle of the stack at 5000 K, held it at 3200 K for 4.5 ps, cooled it to 1400 K in 9 ps and then to 100 K, and relaxed it. r²SCAN in our DFT code at 500 eV (PAW, Γ point, dipole correction) then relaxed it for up to 12 steps, towards 0.12 eV/Å. Atoms tagged 0 stayed where the potentials put them, and those tagged 2 moved as one body. The undoped stacks' and crystalline oxides' values were calculated beforehand in our DFT code, with the same PAW files. A threshold shift is the vacuum step of a blank, which is the same stack with a layer of HfO₂, less this stack's. The learned potential is poor for open 4f shells, so it melted Lu in place of Tm, and only the DFT relaxation tells the two apart. There Tm is trivalent, with its 4f electrons held in the core, so their levels are left out of the gap. The blank's layer has as many cations as this one. What HSE06 adds to the blank is taken from a blank with eight. No cell was tested for whether bonds still join the silica to the hafnia.", "check_against_measurements": "At this dose the method failed its check. With La, Al and Y, mean shifts from the blank were 0.37 V off, where predicting no shift gives 0.29, though the three came out in the measured order. From the stack with no layer, which wasn't the check's zero, they were 0.20 V off. The measured values were interpolated or scaled from other doses, and the other elements and quantities are unchecked at this one. No measured shift was compared for Tm.", "limits": "There is no silicon channel, gate metal or fixed charge, and the layer was put at the interface by hand. The potentials have no explicit long-range electrostatics. PET-MAD's energies favour large dipoles more than r²SCAN's do, so it probably exaggerates differences between layers. The slab's free faces can set its gap. The melt's height is fixed by an assumed volume for each oxide, which the added thickness mostly repeats.", "note": "This is one small glass. Its step scatters from glass to glass by 0.6 to 1.2 V, depending on the layer, so only the mean of many is a prediction. A state's shares are as our DFT code divides it among the atoms, and another division would give other shares.", "caution": "Some of these results are doubtful; see the notes after them.", "zero_of_the_shifts": "The blank only adds HfO₂ to HfO₂, which should shift nothing, yet its vacuum step lies 0.41 ± 0.05 V from that of the stack with no layer, for an unknown cause. So the zero of these shifts is unsure by about that much, and those from the blank were mostly more negative than the measured ones. This layer's mean shift is negative from the blank and positive from the stack with no layer, so the calculation doesn't show which way it moves a threshold.", "threshold_shift_of_all_cells_V": {"mean": -0.392, "standard_error": 0.08, "cells": 128, "mean_from_the_stack_with_no_layer": 0.018}, "r2SCAN": {"vacuum_step_hafnia_less_silica_eV": -1.623, "slab_gap_eV": 3.884, "highest_filled_state_shares": {"O": 0.94, "Si": 0.03, "Hf": 0.0, "Tm": 0.03}, "lowest_empty_state_shares": {"O": 0.4, "Si": 0.0, "Hf": 0.6, "Tm": 0.0}, "threshold_shift_V": -0.368, "largest_force_left_eV_per_angstrom": 0.073, "dopants": {"Tm": {"effective_coordination_number": 5.63, "oxygen_bond_angstrom": 2.216, "share_of_its_oxygens_on_Si": 0.53, "share_of_its_oxygens_on_Hf": 0.47}}, "Si_O_Si_bridges": 38, "oxygens_on_one_Si": 21, "O_O_bonds": 0}, "structure_from_the_learned_potentials": {"cell_angstrom": [10.5, 10.5, 31.0], "elements": "O O Si O Si Si Si O O O O Si O O O O O O O Si O Si O Si O Si Si O O Si O Si O O O O O Si O O Si O Si Si O O Si O O O O Si Si O O O Si O Si O O O O O O O O Si O Si Si O Hf O O Hf O Hf O O Hf O Hf O O O O O Hf Hf O O Hf O O O O Hf O O Hf O O O O O O O Hf Hf O O O O Hf O Hf O Hf Hf O O Hf Hf Hf O O Hf O O Hf O Hf O O O O Hf O Hf O O O O Tm O Tm O O O Tm O O Tm O O Tm Tm Tm O O Tm O Tm O O O O O O O Tm Tm Tm", "tags": "011100011011011010010101011011011011110001000101111110110001100010011101221111111222212112211211212112111122122121222221122211212222211122112121111111111111111111111111111111", "positions_angstrom": [[1.367, 3.552, 9.206], [9.631, 2.586, 10.645], [6.816, 4.983, 9.748], [2.939, 8.264, 13.733], [2.68, 0.043, 7.41], [1.785, 3.06, 7.709], [7.221, 2.867, 6.094], [7.068, 4.032, 16.389], [6.738, 8.914, 11.512], [1.906, 1.447, 7.642], [10.133, 10.21, 16.279], [6.459, 7.273, 11.821], [5.672, 4.278, 8.798], [9.966, 7.682, 11.267], [9.388, 8.497, 13.692], [3.459, 10.0, 8.756], [4.784, 6.468, 18.388], [0.466, 3.497, 6.784], [2.461, 7.602, 8.736], [8.536, 0.207, 16.538], [6.526, 1.433, 5.693], [8.023, 5.342, 17.032], [8.234, 2.994, 7.446], [7.597, 10.108, 10.723], [9.153, 5.465, 6.716], [4.319, 3.235, 15.563], [3.65, 8.882, 15.143], [6.089, 9.77, 6.927], [9.165, 10.122, 11.086], [3.522, 7.507, 12.355], [8.081, 5.749, 9.035], [10.48, 9.195, 11.003], [1.536, 1.736, 11.281], [5.876, 3.805, 6.307], [9.9, 1.524, 20.029], [3.681, 8.322, 10.925], [6.162, 6.226, 10.607], [0.724, 3.014, 10.662], [10.291, 7.312, 8.03], [7.688, 7.738, 7.505], [4.943, 3.433, 7.618], [4.994, 9.294, 18.381], [8.811, 6.591, 7.837], [9.366, 3.856, 6.564], [3.839, 0.305, 6.263], [5.096, 7.203, 12.728], [5.399, 0.698, 6.659], [2.458, 6.306, 12.188], [1.043, 0.782, 13.846], [5.306, 2.095, 15.026], [0.591, 7.403, 16.075], [9.333, 7.242, 12.722], [8.166, 2.596, 11.421], [5.242, 8.067, 8.717], [7.317, 3.784, 10.7], [10.387, 6.107, 13.203], [3.756, 8.474, 9.288], [8.5, 3.417, 5.175], [6.584, 8.789, 8.094], [0.924, 4.28, 11.626], [6.914, 6.533, 16.586], [1.533, 9.385, 7.114], [3.312, 3.668, 7.407], [7.314, 9.8, 9.143], [7.216, 1.139, 11.235], [0.505, 9.265, 9.507], [5.182, 1.82, 7.85], [1.899, 0.66, 12.468], [2.868, 2.652, 16.008], [1.285, 5.309, 12.811], [1.046, 8.33, 8.293], [1.19, 9.679, 11.99], [8.426, 9.726, 24.291], [4.928, 0.661, 25.818], [8.272, 4.297, 18.458], [8.421, 0.23, 20.618], [1.378, 9.453, 22.084], [4.901, 5.576, 20.268], [8.44, 9.45, 22.205], [1.332, 4.58, 18.046], [10.178, 2.783, 21.676], [10.173, 5.593, 24.009], [1.422, 4.474, 24.295], [3.176, 0.338, 24.006], [3.174, 5.585, 24.0], [10.288, 4.165, 20.193], [10.176, 0.343, 23.998], [6.754, 6.59, 20.1], [1.453, 5.468, 20.459], [6.676, 7.061, 25.391], [1.424, 0.66, 25.819], [3.201, 4.199, 20.144], [5.076, 0.131, 20.078], [1.421, 3.102, 25.769], [1.609, 1.789, 21.34], [8.368, 1.518, 17.572], [4.921, 3.103, 25.773], [8.65, 5.61, 20.142], [3.174, 3.059, 23.813], [6.854, 9.319, 20.162], [6.621, 2.862, 21.641], [8.423, 5.913, 25.825], [8.082, 9.37, 17.383], [1.431, 4.223, 22.156], [1.47, 6.897, 21.969], [8.409, 1.676, 22.057], [10.174, 8.316, 23.812], [6.675, 8.314, 23.808], [6.702, 8.004, 21.736], [10.176, 7.063, 25.397], [4.925, 5.912, 25.814], [4.87, 6.95, 21.758], [10.176, 3.067, 23.811], [8.318, 4.205, 21.872], [3.176, 7.058, 25.388], [3.175, 8.311, 23.804], [10.176, 1.81, 25.393], [6.677, 0.342, 24.001], [6.676, 1.808, 25.396], [3.232, 2.889, 21.775], [6.128, 3.961, 19.951], [8.426, 0.66, 25.819], [1.425, 9.725, 24.29], [3.175, 1.808, 25.397], [10.254, 8.09, 21.677], [4.947, 4.227, 22.175], [8.424, 8.355, 25.764], [3.136, 8.222, 21.716], [4.924, 8.353, 25.762], [8.427, 3.102, 25.767], [4.924, 4.47, 24.294], [6.676, 5.589, 24.003], [8.425, 4.477, 24.296], [3.767, 7.663, 16.271], [4.49, 1.59, 18.839], [8.529, 6.951, 21.789], [1.427, 8.353, 25.763], [4.926, 9.724, 24.29], [4.998, 9.445, 22.098], [3.37, 8.169, 18.332], [1.427, 5.912, 25.82], [4.798, 1.653, 21.605], [6.67, 3.063, 23.816], [4.693, 3.804, 17.164], [1.319, 1.255, 15.903], [7.852, 0.761, 15.19], [10.113, 8.275, 17.73], [8.259, 2.841, 12.992], [1.671, 4.663, 14.202], [1.38, 1.547, 18.187], [1.261, 0.121, 19.853], [2.967, 6.904, 19.982], [9.196, 5.164, 15.942], [5.01, 5.834, 16.264], [10.327, 2.799, 16.07], [3.496, 0.622, 12.745], [6.464, 2.753, 18.149], [6.725, 7.942, 18.237], [0.665, 9.002, 14.592], [1.542, 8.926, 18.373], [6.852, 1.422, 20.034], [10.09, 2.906, 18.228], [4.383, 4.594, 14.745], [2.94, 3.025, 18.2], [3.244, 9.605, 20.18], [8.658, 6.638, 18.207], [2.5, 9.851, 15.715], [10.393, 6.723, 20.029], [9.918, 9.371, 20.033], [5.074, 9.489, 14.793], [7.796, 6.72, 12.552], [8.404, 2.908, 15.077], [5.42, 0.617, 13.625], [0.755, 5.232, 15.977]]}, "structure_after_r2SCAN": {"cell_angstrom": [10.5, 10.5, 31.0], "elements": "O O Si O Si Si Si O O O O Si O O O O O O O Si O Si O Si O Si Si O O Si O Si O O O O O Si O O Si O Si Si O O Si O O O O Si Si O O O Si O Si O O O O O O O O Si O Si Si O Hf O O Hf O Hf O O Hf O Hf O O O O O Hf Hf O O Hf O O O O Hf O O Hf O O O O O O O Hf Hf O O O O Hf O Hf O Hf Hf O O Hf Hf Hf O O Hf O O Hf O Hf O O O O Hf O Hf O O O O Tm O Tm O O O Tm O O Tm O O Tm Tm Tm O O Tm O Tm O O O O O O O Tm Tm Tm", "tags": "011100011011011010010101011011011011110001000101111110110001100010011101221111111222212112211211212112111122122121222221122211212222211122112121111111111111111111111111111111", "positions_angstrom": [[1.367, 3.552, 9.206], [9.641, 2.553, 10.525], [6.821, 4.978, 9.736], [3.006, 8.33, 13.583], [2.68, 0.043, 7.41], [1.785, 3.06, 7.709], [7.221, 2.867, 6.094], [7.299, 4.307, 16.105], [6.789, 8.883, 11.504], [1.906, 1.447, 7.642], [10.43, 10.372, 16.138], [6.511, 7.25, 11.84], [5.672, 4.278, 8.798], [9.94, 7.685, 11.256], [9.529, 8.465, 13.714], [3.459, 10.0, 8.756], [5.114, 6.638, 18.02], [0.466, 3.497, 6.784], [2.461, 7.602, 8.736], [8.84, 0.402, 16.342], [6.526, 1.433, 5.693], [8.301, 5.587, 16.759], [8.234, 2.994, 7.446], [7.625, 10.077, 10.713], [9.153, 5.465, 6.716], [4.571, 3.351, 15.23], [3.883, 8.997, 14.865], [6.089, 9.77, 6.927], [9.184, 10.135, 11.089], [3.576, 7.509, 12.264], [8.081, 5.749, 9.035], [10.486, 9.185, 11.0], [1.542, 1.671, 11.117], [5.876, 3.805, 6.307], [10.203, 1.761, 19.749], [3.758, 8.381, 10.9], [6.208, 6.21, 10.624], [0.729, 2.978, 10.611], [10.291, 7.312, 8.03], [7.688, 7.738, 7.505], [4.943, 3.433, 7.618], [5.218, 9.486, 18.072], [8.811, 6.591, 7.837], [9.366, 3.856, 6.564], [3.839, 0.305, 6.263], [5.123, 7.164, 12.704], [5.399, 0.698, 6.659], [2.474, 6.368, 11.97], [1.228, 0.852, 13.714], [5.489, 2.132, 14.752], [0.913, 7.56, 15.963], [9.393, 7.222, 12.742], [8.208, 2.588, 11.328], [5.242, 8.067, 8.717], [7.317, 3.744, 10.636], [10.467, 6.062, 13.12], [3.756, 8.474, 9.288], [8.5, 3.417, 5.175], [6.584, 8.789, 8.094], [0.947, 4.205, 11.62], [7.254, 6.797, 16.22], [1.533, 9.385, 7.114], [3.312, 3.668, 7.407], [7.314, 9.8, 9.143], [7.217, 1.117, 11.227], [0.505, 9.265, 9.507], [5.182, 1.82, 7.85], [1.999, 0.656, 12.306], [3.101, 2.862, 15.719], [1.385, 5.338, 12.674], [1.046, 8.33, 8.293], [1.222, 9.656, 11.961], [8.707, 10.027, 23.95], [5.209, 0.963, 25.477], [8.533, 4.511, 18.172], [8.689, 0.497, 20.295], [1.632, 9.742, 21.756], [5.175, 5.849, 19.936], [8.708, 9.732, 21.876], [1.641, 4.855, 17.899], [10.474, 3.035, 21.374], [10.454, 5.895, 23.668], [1.702, 4.776, 23.954], [3.457, 0.639, 23.666], [3.455, 5.887, 23.659], [10.534, 4.416, 19.907], [10.457, 0.644, 23.658], [7.023, 6.849, 19.812], [1.732, 5.699, 20.053], [6.957, 7.363, 25.05], [1.705, 0.961, 25.478], [3.509, 4.444, 19.823], [5.353, 0.362, 19.772], [1.702, 3.404, 25.428], [1.888, 2.071, 21.066], [8.669, 1.757, 17.324], [5.202, 3.405, 25.432], [8.912, 5.857, 19.851], [3.454, 3.361, 23.472], [7.121, 9.574, 19.829], [6.891, 3.133, 21.314], [8.704, 6.215, 25.484], [8.35, 9.609, 17.211], [1.724, 4.523, 21.813], [1.756, 7.186, 21.588], [8.689, 1.948, 21.742], [10.455, 8.618, 23.471], [6.956, 8.616, 23.467], [6.975, 8.283, 21.409], [10.456, 7.365, 25.056], [5.206, 6.214, 25.473], [5.13, 7.244, 21.424], [10.457, 3.368, 23.47], [8.568, 4.49, 21.569], [3.457, 7.36, 25.047], [3.456, 8.613, 23.463], [10.457, 2.112, 25.052], [6.958, 0.644, 23.66], [6.957, 2.11, 25.056], [3.518, 3.17, 21.458], [6.391, 4.216, 19.629], [8.707, 0.962, 25.478], [1.706, 10.027, 23.949], [3.456, 2.11, 25.056], [10.542, 8.346, 21.346], [5.226, 4.517, 21.852], [8.705, 8.657, 25.424], [3.409, 8.474, 21.373], [5.205, 8.655, 25.421], [8.708, 3.403, 25.426], [5.205, 4.772, 23.953], [6.957, 5.891, 23.662], [8.706, 4.779, 23.956], [4.078, 7.763, 15.947], [4.795, 1.825, 18.526], [8.822, 7.229, 21.465], [1.708, 8.655, 25.422], [5.207, 10.026, 23.95], [5.317, 9.737, 21.78], [3.624, 8.359, 17.926], [1.708, 6.214, 25.48], [5.07, 1.934, 21.273], [6.951, 3.365, 23.475], [4.969, 3.956, 16.805], [1.611, 1.392, 15.738], [8.2, 0.933, 14.981], [10.39, 8.476, 17.6], [8.36, 2.872, 12.869], [1.973, 4.818, 14.038], [1.689, 1.804, 17.956], [1.553, 0.356, 19.601], [3.276, 7.135, 19.617], [9.502, 5.322, 15.728], [5.399, 5.942, 15.866], [10.674, 3.004, 15.864], [3.603, 0.638, 12.47], [6.729, 2.985, 17.862], [6.96, 8.145, 17.92], [0.859, 9.115, 14.432], [1.84, 9.16, 18.164], [7.13, 1.686, 19.732], [10.361, 3.128, 17.997], [4.732, 4.664, 14.355], [3.266, 3.245, 17.919], [3.534, 9.902, 19.93], [8.888, 6.842, 17.931], [2.807, 9.972, 15.553], [10.665, 6.987, 19.663], [10.183, 9.619, 19.715], [5.274, 9.58, 14.381], [7.836, 6.719, 12.61], [8.712, 3.092, 14.91], [5.596, 0.749, 13.239], [1.059, 5.404, 15.801]]}, "notes_on_the_results": {"known_limit": "Where our DFT code holds a lanthanide's 4f shell in the core, it uses pslibrary's PAW files with an added f projector. That projector was set by agreement with VASP, so a repeat in VASP isn't wholly independent. "}, "run_times": ["melt and quench of 2 cells with the learned potential PET-MAD, 64 runs (174 atoms): 3,238 to 5,021 s each on 4 vCPUs (AMD EPYC).", "r²SCAN relaxation in our DFT code, 128 runs (174 atoms): 156 to 1,093 s each on 16 vCPUs (AMD EPYC, Intel Xeon).", "HSE06 single point in our DFT code, 4 runs (174 atoms): 609 to 1,750 s each on 16 vCPUs (AMD EPYC, Intel Xeon)."]}